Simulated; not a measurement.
{"formula": "LaAgMo2O8", "space_group": "I-4", "property": "electronic permittivity and Born charges", "method": {"name": "HSE06 perturbation theory, with the ions held, on the structure from r²SCAN", "program": "dft", "known_error": "In our tests of HSE06 on 19 crystals without moments, the electronic permittivity was typically 2% from the measured one, and at worst 35% too low."}, "notes": ["The indices and the reflectance, at normal incidence, hold well below the gap and above the vibrations, and the polarisability is by Clausius and Mossotti's relation. A single permittivity is a mean over directions, and the single index and the reflectance follow from the mean electronic permittivity. The principal indices are listed lowest first, and the birefringence is their spread.", "Tensors have x along a and y in the plane of a and b, and a Born tensor is that of the atom at its site's listed position, with a row for each direction of the field. An element's sites are numbered in the structure's order.", "The structure's stability wasn't tested in HSE06.", "The remaining notes are on the crystal's structure and ground state.", "r²SCAN puts Cu's and Ag's filled d levels too high, so such a compound's gap is typically 0.8 to 1.5 eV too narrow, and can close."], "structure": {"cell": {"a": 5.372, "c": 11.588}, "sites": [["Ag", "2a", 0, 0, 0], ["La", "2c", 0, 0.5, 0.25], ["Mo", "2b", 0, 0, 0.5], ["Mo", "2d", 0, 0.5, 0.75], ["O", "8g", 0.1407, 0.2336, 0.4133], ["O", "8g", 0.1482, 0.7372, 0.832]], "relaxed_in": "r²SCAN", "starting_structure": "a calculated one from the Alexandria database"}, "values": {"electronic_permittivity": 4.11, "refractive_index": 2.03, "principal_refractive_indices": [2.012, 2.036, 2.036], "birefringence": 0.024, "reflectance_below_the_gap": 0.115, "electronic_polarisability_Å3_per_formula_unit": 20.3, "electronic_permittivity_tensor": [[4.15, 0, 0], [0, 4.15, 0], [0, 0, 4.05]], "born_charges_e": [{"site": "Ag", "mean": 1.49, "tensor": [[1.53, 0.08, 0], [-0.08, 1.53, 0], [0, 0, 1.43]]}, {"site": "La", "mean": 4.9, "tensor": [[5.0, 0.28, 0], [-0.28, 5.0, 0], [0, 0, 4.69]]}, {"site": "Mo1", "mean": 4.95, "tensor": [[4.67, -0.33, 0], [0.33, 4.67, 0], [0, 0, 5.51]]}, {"site": "Mo2", "mean": 4.88, "tensor": [[5.11, -0.19, 0], [0.19, 5.11, 0], [0, 0, 4.42]]}, {"site": "O1", "mean": -2.05, "tensor": [[-1.44, -0.66, 0.64], [-0.66, -2.39, 1.29], [0.52, 1.35, -2.33]]}, {"site": "O2", "mean": -2.0, "tensor": [[-1.87, -1.09, -0.58], [-1.17, -2.46, -0.7], [-0.52, -0.75, -1.68]]}]}, "ground_state": {"method": "r²SCAN", "program": "dft", "energy_above_hull_meV_per_atom": 0, "magnetic_order": "none"}, "run_times": {"this_property": ["HSE06 single point (12 atoms, 32 k-points): 8 s on 16 vCPUs (AMD EPYC).", "HSE06 DFPT permittivity and Born charges with their ground state (12 atoms, 32 k-points, further k-points of its own for the field's response): 41 s on 16 vCPUs (AMD EPYC).", "Together these used 13 vCPU-minutes."]}}